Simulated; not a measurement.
{"formula": "In2SbTe", "space_group": "P4/mmm", "property": "orbital make-up of the electronic states", "method": {"name": "r²SCAN+rVV10, with Löwdin's projections of the states", "program": "our DFT code", "known_error": "In our tests on 61 crystals, our DFT code and VASP agreed within 0.05 eV on a centre and 1 point on a share nine times in ten, but another choice of orbitals often changes a share by 10 to 60% of itself, and typically moves a centre by 0.1 eV, or by 0.3 for an early metal's d and 0.7 for a metal's p."}, "notes": ["Our DFT code projects the states on free atoms' orbitals, made orthogonal by Löwdin's method, and our own script averages over energy, so counts and shares are approximate.", "A shell's centre is the mean energy of the middle 80% of its filled states, over all its element's atoms, and its marks are the means around their 10% and 90% points. Its count includes its share of the bonds, so a formally empty shell has one too.", "Energies are from the Fermi level, and states are counted down to −17 eV. A shell may have gaps between its marks, so its centre is a mean and needn't be a level. Weight in a distant band can pull a mark far out, and the centre too.", "Densities of states are of both spins, and are converged to about 5%, except beside narrow peaks and in dips. Those at the Fermi level are averaged over about 0.1 eV, so beside a steep edge they take in its tail.", "The rest of the states lies in shells that aren't named, such as most elements' outer s, or in no orbital, as between the atoms.", "These states are calculated without spin–orbit coupling, which would split In 5p, Sb 5p and Te 5p."], "values": {"filled_shells": {"In 5s": {"electrons_per_atom": 1.3, "centre_eV": -5.03, "lower_mark_eV": -9.0, "upper_mark_eV": -1.2}, "In 5p": {"electrons_per_atom": 1.7, "centre_eV": null, "lower_mark_eV": null, "upper_mark_eV": -1.0}, "Sb 5s": {"electrons_per_atom": 1.6, "centre_eV": -8.97, "lower_mark_eV": -10.2, "upper_mark_eV": -4.3}, "Sb 5p": {"electrons_per_atom": 3.4, "centre_eV": -2.51, "lower_mark_eV": -5.9, "upper_mark_eV": -0.6}, "Te 5s": {"electrons_per_atom": 1.7, "centre_eV": -11.51, "lower_mark_eV": -12.4, "upper_mark_eV": -6.7}, "Te 5p": {"electrons_per_atom": 4.3, "centre_eV": -3.18, "lower_mark_eV": -6.0, "upper_mark_eV": -1.0}}, "states_at_the_fermi_level_per_eV_per_atom": 0.3, "mean_states_per_eV_per_atom_in_ranges_from_the_fermi_level": {"−1.5 to 0 eV": 0.5, "−0.3 to 0 eV": 0.33, "0 to 0.3 eV": 0.3, "0 to 1.5 eV": 0.35}, "shares_at_the_fermi_level_percent": {"Sb 5p": 33, "In 5s": 24, "In 5p": 23, "Te 5p": 14, "Sb 5s": 2, "Te 5s": 1, "the rest": 2}, "states_at_the_fermi_level_per_eV_per_atom_of_its_element": {"In 5s": 0.15, "In 5p": 0.14, "Sb 5s": 0.021, "Sb 5p": 0.4, "Te 5s": 0.015, "Te 5p": 0.17}}, "structure": {"cell": {"a": 4.324, "c": 6.1}, "sites": [["In", "1a", 0, 0, 0], ["In", "1d", 0.5, 0.5, 0.5], ["Sb", "1b", 0, 0, 0.5], ["Te", "1c", 0.5, 0.5, 0]], "relaxed_in": "r²SCAN+rVV10", "starting_structure": "a calculated one from the Alexandria database"}, "ground_state": {"method": "r²SCAN+rVV10", "program": "our DFT code", "energy_above_hull_meV_per_atom": 67, "magnetic_order": "none"}, "notes_on_the_results": {"notes": ["Part of In 5p lies far down, among the s bands, which pull its lower mark down to −11.1 eV, and can pull its centre too, which comes out at −4.41 eV, so neither is given as a value.", "Within 1.5 eV of the Fermi level the density of states, per eV and atom and averaged over about 0.1 eV, is highest (0.65) at the lower end of that range. Within 1.5 eV of the Fermi level it is lowest (0.30) at +0.15 eV."]}, "run_times": {"this_property": ["Our DFT code, r²SCAN+rVV10 single point with density of states (4 atoms, 384 k-points, 2,475-point k-mesh for the density of states): 25 s on 4 vCPUs (AMD EPYC)."]}}